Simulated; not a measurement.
{"formula": "ScCoAl2", "space_group": "Cmcm", "property": "plasma frequency and Fermi velocity", "method": {"name": "r²SCAN", "program": "The DFT code and BoltzTraP2 26.3.1", "known_error": "In our tests on 28 metals, its plasma frequencies missed the measured ones by 13% in the median and were mostly too high, most of all in the magnets Fe and FeSn, at 1.7 and 2.6 times the measured."}, "notes": ["BoltzTraP2 interpolated the bands from 1876 irreducible k-points. The sums over the Fermi surface are at 300 K, without spin–orbit coupling. The plasma frequency is Drude's, unscreened. All electrons are taken to have one mean free path λ, which isn't calculated. Correlations that make electrons heavier are left out.", "The remaining notes are on the crystal's structure and ground state.", "r²SCAN puts the magnetic metals Cr, Fe and Co too low in energy beside many of their compounds, so one that has been made can seem unstable, most of all where that element is among its competing phases."], "values": {"plasma_frequency_eV": 4.03, "rms_fermi_velocity_1e5_m_per_s": 3.81, "resistivity_times_mean_free_path_1e-16_ohm_m2": 12.1, "lowest_plasma_frequency_eV": 3.63, "highest_plasma_frequency_eV": 4.35, "resistivity_times_mean_free_path_along_best_axis_1e-16_ohm_m2": 10.9, "resistivity_times_mean_free_path_along_worst_axis_1e-16_ohm_m2": 14.5}, "structure": {"cell": {"a": 3.955, "b": 9.331, "c": 6.808}, "sites": [["Sc", "4c", 0, 0.0639, 0.25], ["Co", "4c", 0, 0.7878, 0.25], ["Al", "8f", 0, 0.348, 0.0537]], "relaxed_in": "r²SCAN", "starting_structure": "a calculated one from the Alexandria database"}, "ground_state": {"method": "r²SCAN", "program": "dft", "energy_above_hull_meV_per_atom": 29, "magnetic_order": "none"}, "notes_on_the_results": {"notes": ["The plasma frequency is 4.35 eV along a, 4.09 along c and 3.63 along b, with a root mean square of 4.03. On their own k-mesh, these sums have 0.67 states per eV and atom at the Fermi level.", "The resistivity times λ is 10.9 × 10⁻¹⁶ Ω m² along a, 11.4 along c and 14.5 along b, with a harmonic mean of 12.1.", "The remaining notes are on the crystal's structure and ground state.", "Another structure of this formula, one from Alexandria in space group Pnma, lies 14 meV per atom below the crystal."]}, "run_times": {"this_property": ["r²SCAN single point with band energies (8 atoms, 400 k-points, bands at 120 k-points): 18 s on 4 vCPUs (Intel Xeon).", "r²SCAN single point with band energies, 6 runs (8 atoms, 400 k-points): from 5 s (bands at 320 k-points) to 25 s (bands at 726 k-points) on 16 vCPUs, summing to 80 s.", "BoltzTraP2, band interpolation and Boltzmann transport, 4 runs (8 atoms, 5 bands): from 5 s (120 irreducible k-points) to 21 s (1,876 irreducible k-points) on 4 vCPUs (AMD EPYC), summing to 39 s.", "Together these used 25 vCPU-minutes."]}}